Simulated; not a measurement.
{"formula": "Nd2B5", "space_group": "C2/c", "property": "electric field gradients and quadrupole couplings", "method": {"name": "r²SCAN", "program": "our DFT code", "known_error": "These runs use our DFT code's usual PAW data, as the ground state did."}, "notes": ["The gradients are for atoms at rest. Vzz is the tensor's principal value of largest size. A coupling is the size of eQVzz/h, for the isotope's tabulated quadrupole moment Q (Stone, IAEA, INDC(NDS)-0833, 2021). A site's number counts its element's sites in the structure's order.", "In our tests on five metals of lanthanides with 4f in the core, each relaxed in both codes, our DFT code's and VASP's gradients at atoms other than the lanthanide and Pt differed by up to a quarter, and small ones and their asymmetries by more.", "Any hyperfine field from the 4f moments of Nd is left out.", "The remaining notes are on the crystal's structure and ground state.", "Nd is calculated as trivalent, with its 4f electrons held in the core, so their moment and levels are left out. Its PAW file is pslibrary's, regenerated with an added f projector that was set by agreement with VASP."], "caution": "Some of these results are doubtful; see the notes after them.", "values": {"sites": {"Nd1": {"Vzz_1e21_V_per_m2": null}, "Nd2": {"Vzz_1e21_V_per_m2": null}, "B1": {"Vzz_1e21_V_per_m2": -1.91, "asymmetry": 0.29, "Vzz_axis": "at 21° to its shortest bond (to B)", "isotope": "11B", "quadrupole_coupling_size_MHz": 1.88, "highest_NQR_line_MHz": 0.952}, "B2": {"Vzz_1e21_V_per_m2": -0.8, "asymmetry": 0.25, "Vzz_axis": "at 12° to its shortest bond (to B)", "isotope": "11B", "quadrupole_coupling_size_MHz": 0.788, "highest_NQR_line_MHz": 0.398}, "B3": {"Vzz_1e21_V_per_m2": -0.53, "asymmetry": 0.08, "Vzz_axis": "towards a neighbouring B", "isotope": "11B", "quadrupole_coupling_size_MHz": 0.517, "highest_NQR_line_MHz": 0.259}, "B4": {"Vzz_1e21_V_per_m2": 0.66, "asymmetry": 0.75, "Vzz_axis": "at 90° to its shortest bond (to B)", "isotope": "11B", "quadrupole_coupling_size_MHz": 0.651, "highest_NQR_line_MHz": 0.354}, "B5": {"Vzz_1e21_V_per_m2": -0.59, "asymmetry": 0.27, "Vzz_axis": "towards a neighbouring B", "isotope": "11B", "quadrupole_coupling_size_MHz": 0.583, "highest_NQR_line_MHz": 0.295}}}, "structure": {"cell": {"a": 15.202, "b": 7.292, "c": 7.33, "beta": 109.47}, "sites": [["Nd", "8f", 0.1183, 0.0627, 0.2217], ["Nd", "8f", 0.1185, 0.4284, 0.5964], ["B", "8f", 0.0429, 0.2447, 0.8507], ["B", "8f", 0.1601, 0.2494, 0.9383], ["B", "8f", 0.2488, 0.2896, 0.1701], ["B", "8f", 0.2493, 0.3424, 0.4072], ["B", "8f", 0.2497, 0.4212, 0.9601]], "relaxed_in": "r²SCAN", "starting_structure": "a calculated one from the Materials Project"}, "ground_state": {"method": "r²SCAN", "program": "our DFT code", "energy_above_hull_meV_per_atom": 0, "magnetic_order_without_4f_moments": "ferromagnetic", "kind_of_order_is_decided_in_this_method": false}, "notes_on_the_results": {"notes": ["In 10²¹ V/m², Vzz comes out as +15.4 (asymmetry 0.99) at Nd1 and −14.0 (asymmetry 0.73) at Nd2. That isn't given as a value, since the 4f electrons are frozen as a round shell, which leaves out their own gradient.", "By Löwdin's projections in our DFT code, B1's p orbital along the axis of Vzz holds 0.96 electrons, and the two across it 0.83 each on average; B2's p orbital along the axis of Vzz holds 0.89 electrons, and the two across it 0.80 each on average; B4's p orbital along the axis of Vzz holds 0.86 electrons, and the two across it 0.85 each on average. These counts move charge from anions to cations, so they compare only between sites with like neighbours, and to about 0.03 electron. In our tests an imbalance of under 0.2 electron followed the gradient poorly.", "Where the asymmetry is near 1, Vzz's sign and axis say little.", "The remaining notes are on the crystal's structure and ground state.", "Learned potentials relaxed some other structures of this formula and put them higher, and DFT didn't calculate them, so one may still be lower.", "DFT often gives a metal weak moments, outside its 4f shells, that the real one lacks, so this one's may not be real."]}, "run_times": {"this_property": ["Our DFT code, r²SCAN single point with electric field gradients (28 atoms, 245 k-points, spin-polarised): 1.8 min on 16 vCPUs (Intel Xeon).", "Our DFT code, r²SCAN single point with electric field gradients on a coarser k-mesh as a check (28 atoms, 147 k-points, spin-polarised): 4.4 min on 4 vCPUs (Intel Xeon).", "Our DFT code, r²SCAN single point, 2 runs (28 atoms, 245 k-points, spin-polarised): 2.1 min each on 16 vCPUs (AMD EPYC).", "Together these used 1.9 vCPU-hours."]}}